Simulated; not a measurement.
{"what": "the Si 2p and O 1s XPS lines at a defect", "defect": "interstitial H", "place": "0.7 Å into the Si from interface 1, the upper (001) face of Si under SiO₂", "stack": "HfO₂/SiO₂ on Si(001)", "series": ["XPS lines: interstitial H in a stack of HfO₂/SiO₂ on Si(001), by its depth at interface 1, the upper (001) face of Si under SiO₂"], "model": "The clean cell has 289 atoms and is 10.9 × 10.9 Å in the plane. It repeats 16 Å of Si, 6 Å of amorphous SiO₂, 10 Å of amorphous HfO₂ and 6 Å of amorphous SiO₂, with no vacuum. The cell is a periodic stack of 16 Å of Si(001), at its own r²SCAN lattice in the plane, and 10 Å of amorphous HfO₂, of about 9.5 g/cm³, with 6 Å of amorphous SiO₂ between them on each side. The channel's two faces have 24 Si–O and 4 Si–H bonds, and 2 Si–Si between their own atoms. The film has just enough oxygen to close every shell. The learned potentials NEP89 and PET-MAD melted the film and cooled it over about 160 ps, with restraints that kept the faces' chosen bonds, the layers and a small dipole, and kept it from crystallising. It was chosen from several such quenches for a clean gap and a weak field in the channel, in r²SCAN. r²SCAN made and undid 24 defects in it, to let it settle, and relaxed its atoms and its period. A real interface has many local structures, and this is only one model.", "method": "XPS binding energies by ΔSCF in VASP 6.6.1, with plane waves to 420 eV and PAW potentials, in the screened hybrid HSE06, the meta-GGA r²SCAN and the GGA PBEsol, each self-consistent. A binding energy is the total energy with one core electron taken from one atom, less the ground state's, with the atoms held. The valence electrons relax about the hole. The hole is spherical and has no spin, and the other core electrons are frozen, so there are no multiplets, spin–orbit splittings, satellites or widths. The structures were relaxed beforehand in our DFT code's HSE06. The runs have the one k-point (¼, ¼, ¼). The electron leaves the cell, and the hole's periodic images are removed by this study's own solution of Komsa and Pasquarello's model, with the layers' calculated optical permittivities. That leaves a lone hole at its nearest interface, with the thick layer on each side going on for ever, and with any layer of under 8.5 Å between them as it is. No layer has free carriers. The defect has the lowest form that a search found near its site, from starts that were built by rule or proposed by learned potentials. It's named as it was built, and its bonds show what it became. Only a few of the added and near atoms have a hole. Most near ones were picked for a bond to an added atom or for the largest change of their potential in our DFT code, so they aren't typical. Each charge has the spin that a search for lower electronic states found in our DFT code, and keeps it with the hole. Of the charges that stayed at the defect, those given are up to three that HSE06 has lowest as the Fermi level crosses the gap of Si, with the one at its top, and the neutral one of a bare O vacancy. None under −4 was tried, and those over +4 only for some impurities and added protons. The defect's own images are removed by that model too, with static permittivities, and its cell is lined up with the clean stack at the far atoms. The PAW files are H, Hf_sv_GW, O and Si_GW. VASP's warning from BRMIX comes once, as a charged cell's run starts from neutral atoms' densities, and is harmless there. Where mixing didn't settle, a run went on by direct minimisation, and any error from FEXCP is that first try's.", "known_errors": "Against measurements, this study's HSE06 values (r²SCAN's at metals) were off on average by 0.32 eV (28.4%) in 55 shifts of atoms at interfaces or defects (with the right sign in 50 of the 51 of 0.3 eV or more), 0.33 eV (12.1%) in 16 shifts between layers (with the right sign in 16 of the 16 of 0.3 eV or more) and 0.42 eV (42% of a typical shift of 1 eV) in 38 lines counted from another element's or from a metal's Fermi level. Our marks are 25% with nine right signs in ten for each of the first two groups, and 0.5 eV for the third. By those, the first misses. Without GeO₂'s values, whose miss led us to change Ge's PAW file, the first group was 0.29 eV (26.6%) off, and the first misses. 49 more measured values have no calculated one. A measured peak's assignment to a bonding is itself often inferred, and some were measured on another shell, as Ga's and Ge's 3d. Of the shifts in the first two groups, Si's 36 were 0.20 eV (10.8%) off; O's 12 were 0.50 eV (32.1%) off. As a test of the frozen core, HSE06's shifts between gas molecules were set against all-electron ΔSCF in PySCF: Si 2p was, on average over 5 shifts, 0.26 eV (12%) too large; O 1s was, on average over 15 shifts, 0.02 eV (1%) off. In r²SCAN, a cell of twice the area moved six shifts in three clean stacks by up to 0.04 eV (4% of a shift of 1 eV), and a 4 × 4 mesh of k-points by up to 0.01. A shift between two layers includes this model's interface dipole. Its error can only be judged from the band offsets, which have the functional's own error too. In our DFT code's HSE06 its barrier for holes from Si into amorphous SiO₂, as a mean over its interfaces, is 0.61 eV (14%) under the median of 4 laboratories' measurements. In our DFT code's HSE06 its barrier for holes from amorphous HfO₂ into amorphous SiO₂, as a mean over its interfaces, is 0.54 eV (53%) under the median of 2 laboratories' measurements. Over this study's defects the size checks average 0.02, 0.03 and 0.07 eV at charges 0, ±1 and ±2 (about 9, 3 and 6% of the initial-state changes), though far-reaching forms have none. At ±3 and ±4, where few have one, the correction for the defect's images averages 0.4 eV (25%). No higher charge has one, so those are the least sure. ", "notes": ["A hole and its periodic images can pull an empty level under the filled ones, and the lowest state then has electrons in that level, which sudden photoemission need not put there. Where that happened or was likely, or the run didn't settle, the value is instead that of the state which direct minimisation reaches from the ground state's orbitals, with no empty bands, of which VASP warns. That is so in PBEsol for O212 in the clean stack and O142 in the clean stack, and in r²SCAN and PBEsol for O247 in the clean stack.", "No value is given where the hole pulls an empty level under the filled ones, and draws electrons into it, which sudden photoemission need not do. That is so in HSE06, r²SCAN and PBEsol for Si85 in charge +1, and in r²SCAN and PBEsol for Si95 in charge +1.", "No value is given where the far atoms' levels don't move as a lone hole would move them, so that its images can't be removed. That is so in PBEsol for O99 in charge +1."], "conventions": "A shift is positive where the binding energy is higher, and counts from a layer's mean line in the clean stack: Si 2p from that of the Si and O 1s from that of the amorphous SiO₂ between interfaces 1 and 2. A mean line is that of the layer's regular inner atoms, with their mean initial state and the mean screening of up to three of them. A shift's initial-state part is that of the core's Kohn–Sham level in the ground state, and its final-state part is the rest, which comes from how the hole is screened. Each binding energy is calculated as a difference from the same line in a gas, and put on an absolute scale by the measured Si 2p at 107.3 eV in SiH₄ (as given in Ozaki, arXiv:1607.05544, 2016) and O 1s at 539.9 eV in H₂O (as given in Huang, J. Chem. Theory Comput., 20, 7990, 2024). A shift uses no measured value. The valence edge of Si is its bulk's, at the layer's middle in the clean stack, in each functional's own bands, and a crystal's includes spin–orbit coupling. Its distance from this cell's last filled level is our DFT code's, with r²SCAN's for PBEsol. A measurement from the Fermi level is higher by that level's height over the edge. An IAO charge is an atom's charge in our DFT code's intrinsic atomic orbitals, in HSE06, without the hole. Atoms keep their numbers in the clean stack. A depth counts from the plane that divides two layers, which an interface's own atoms can lie on either side of. Interface 1 is the upper (001) face of Si under SiO₂. Interface 2 is the first interface of SiO₂ with HfO₂. Interface 3 is the second interface of SiO₂ with HfO₂. Interface 4 is the lower (001) face of Si under SiO₂. Added atoms follow the last. A change is an atom's binding energy with the defect, less its own in the clean stack. Places in Å count from the defect's centre, with z across the layers. A size check is what a cell of twice the area, relaxed again, would add to a line's initial-state part, going by the potential at that atom in our DFT code's HSE06. The values don't include it.", "mean_lines_of_the_clean_stack": [{"line": "Si 2p", "layer": "Si", "inner_atoms": 64, "of_which_a_hole_counts_in_the_mean": 1, "shift_eV": "the zero", "Si 2p binding energy from the valence edge of Si, eV": {"HSE06": 99.13, "r²SCAN": 99.28, "PBEsol": 99.59}, "standard_deviation_of_their_initial_state_shifts_in_PBEsol_eV": 0.07, "slope_of_the_layer's_initial_state_shifts_along_z_in_PBEsol_eV_per_nm": 0.03, "part of the line that is screening by the other layers, in the continuum model, eV": 0.02}, {"line": "Si 2p", "layer": "amorphous SiO₂ between interfaces 1 and 2", "inner_atoms": 9, "of_which_a_hole_counts_in_the_mean": 3, "shift_eV": {"HSE06": 3.74, "r²SCAN": 3.83, "PBEsol": 3.45}, "Si 2p binding energy from the valence edge of Si, eV": {"HSE06": 102.87, "r²SCAN": 103.11, "PBEsol": 103.04}, "standard_deviation_of_their_initial_state_shifts_in_PBEsol_eV": 0.21, "slope_of_the_layer's_initial_state_shifts_along_z_in_PBEsol_eV_per_nm": -0.34, "part of the line that is screening by the other layers, in the continuum model, eV": -0.54}, {"line": "O 1s", "layer": "amorphous SiO₂ between interfaces 1 and 2", "inner_atoms": 14, "of_which_a_hole_counts_in_the_mean": 3, "shift_eV": "the zero", "O 1s binding energy from the valence edge of Si, eV": {"HSE06": 531.96, "r²SCAN": 532.28, "PBEsol": 532.44}, "standard_deviation_of_their_initial_state_shifts_in_PBEsol_eV": 0.16, "slope_of_the_layer's_initial_state_shifts_along_z_in_PBEsol_eV_per_nm": -0.34, "part of the line that is screening by the other layers, in the continuum model, eV": -0.54}, {"line": "O 1s", "layer": "amorphous HfO₂", "inner_atoms": 27, "of_which_a_hole_counts_in_the_mean": 3, "shift_eV": {"HSE06": -1.33, "r²SCAN": -1.4, "PBEsol": -1.32}, "O 1s binding energy from the valence edge of Si, eV": {"HSE06": 530.63, "r²SCAN": 530.88, "PBEsol": 531.12}, "standard_deviation_of_their_initial_state_shifts_in_PBEsol_eV": 0.23, "slope_of_the_layer's_initial_state_shifts_along_z_in_PBEsol_eV_per_nm": 0.02, "part of the line that is screening by the other layers, in the continuum model, eV": 0.01}, {"line": "Si 2p", "layer": "amorphous SiO₂ between interfaces 3 and 4", "inner_atoms": 8, "of_which_a_hole_counts_in_the_mean": 3, "shift_eV": {"HSE06": 3.92, "r²SCAN": 4.01, "PBEsol": 3.61}, "Si 2p binding energy from the valence edge of Si, eV": {"HSE06": 103.06, "r²SCAN": 103.29, "PBEsol": 103.2}, "standard_deviation_of_their_initial_state_shifts_in_PBEsol_eV": 0.54, "slope_of_the_layer's_initial_state_shifts_along_z_in_PBEsol_eV_per_nm": -0.11, "part of the line that is screening by the other layers, in the continuum model, eV": -0.56}, {"line": "O 1s", "layer": "amorphous SiO₂ between interfaces 3 and 4", "inner_atoms": 16, "of_which_a_hole_counts_in_the_mean": 3, "shift_eV": {"HSE06": 0.06, "r²SCAN": 0.05, "PBEsol": 0.03}, "O 1s binding energy from the valence edge of Si, eV": {"HSE06": 532.02, "r²SCAN": 532.33, "PBEsol": 532.47}, "standard_deviation_of_their_initial_state_shifts_in_PBEsol_eV": 0.33, "slope_of_the_layer's_initial_state_shifts_along_z_in_PBEsol_eV_per_nm": -0.11, "part of the line that is screening by the other layers, in the continuum model, eV": -0.53}], "the_same_atoms_in_the_clean_stack": [{"atom": "Si85", "place": "1.7 Å into the Si from interface 1", "bonds_angstrom": {"Si77": 2.366, "Si94": 2.368, "Si80": 2.379, "Si95": 2.388}, "iao_charge": -0.18, "Si 2p shift, eV": {"HSE06": -0.06, "r²SCAN": -0.07, "PBEsol": -0.07}, "parts_of_PBEsol's_shift_eV": {"initial_state": -0.17, "final_state": 0.1}}, {"atom": "Si95", "place": "0.4 Å into the Si from interface 1", "bonds_angstrom": {"O106": 1.628, "O99": 1.63, "Si84": 2.341, "Si85": 2.388}, "iao_charge": 1.08, "Si 2p shift, eV": {"HSE06": 1.8, "r²SCAN": 1.83, "PBEsol": 1.63}, "parts_of_PBEsol's_shift_eV": {"initial_state": 0.94, "final_state": 0.69}}, {"atom": "O99", "place": "0.1 Å into the amorphous SiO₂ from interface 1", "bonds_angstrom": {"Si96": 1.627, "Si95": 1.63}, "bond_angles_degrees": [153], "iao_charge": -0.91, "O 1s shift, eV": {"HSE06": -0.99, "r²SCAN": -0.98, "PBEsol": -0.96}, "parts_of_PBEsol's_shift_eV": {"initial_state": 0.01, "final_state": -0.97}}], "with_the_defect": [{"charge": "+1", "net_spin_moment_mu_B": 0, "Fermi levels at which our DFT code's HSE06 has it lowest of the charges that stayed at the defect, in eV over the valence edge of Si where that layer comes nearest, in a gap of 1.13 eV": [0.0, 0.92], "place": "0.9 Å into the Si from interface 1", "new_bonds_angstrom": {"Si85–H290": 1.62, "Si95–H290": 1.65}, "broken_bonds_angstrom": {"Si85–Si95": 3.08}, "atoms_with_a_hole": [{"atom": "Si85", "which": "bonded to the added H", "place": "1.9 Å into the Si from interface 1", "bonds_angstrom": {"H290": 1.623, "Si77": 2.343, "Si80": 2.354, "Si94": 2.366}, "iao_charge": 0.12, "size_check_eV": -0.01}, {"atom": "Si95", "which": "bonded to the added H", "place": "0.2 Å into the Si from interface 1", "bonds_angstrom": {"O106": 1.591, "O99": 1.596, "H290": 1.645, "Si84": 2.301}, "iao_charge": 1.29, "Si 2p shift, eV": {"HSE06": 2.92}, "change_eV": {"HSE06": 1.12}, "size_check_eV": -0.01}, {"atom": "O99", "which": "2.5 Å from the defect's centre", "place": "at interface 1", "bonds_angstrom": {"Si95": 1.596, "Si96": 1.652}, "bond_angles_degrees": [154], "iao_charge": -0.9, "O 1s shift, eV": {"HSE06": -0.06, "r²SCAN": -0.09}, "change_eV": {"HSE06": 0.93, "r²SCAN": 0.89}, "size_check_eV": -0.01}], "near_atoms_angstrom": {"H290": [0.0, 0.0, 0.0], "Si85": [1.06, -0.64, -1.05], "Si95": [-0.45, 1.45, 0.63], "O99": [0.98, 2.12, 0.85], "O106": [-1.11, 1.05, 2.02], "Si77": [-0.47, -1.92, -2.28], "O220": [0.31, -0.92, 2.92], "Si94": [2.67, -1.67, 0.36], "Si84": [-1.93, 2.42, -0.85], "Si80": [2.25, 0.94, -2.32], "Si160": [-0.85, 0.12, 3.34], "O105": [2.01, -2.37, 1.67], "O101": [-3.08, -1.21, 1.57], "O97": [3.72, -0.5, 0.81], "Si82": [-1.83, -3.27, -0.91], "Si96": [2.14, 3.27, 0.6], "Si76": [-3.16, 0.92, -2.26]}, "PBEsol's initial-state changes of the near atoms' lines, with no hole, eV": {"Si85 2p": 1.08, "Si95 2p": 0.96, "O99 1s": 0.77, "O106 1s": 0.76, "Si77 2p": 0.32, "O220 1s": 0.37, "Si94 2p": 0.35, "Si84 2p": 0.54, "Si80 2p": 0.39, "Si160 2p": 0.39, "O105 1s": 0.34, "O101 1s": 0.26, "O97 1s": 0.33, "Si82 2p": 0.3, "Si96 2p": 0.4, "Si76 2p": 0.34}}, {"charge": "−1", "net_spin_moment_mu_B": 0, "Fermi levels at which our DFT code's HSE06 has it lowest of the charges that stayed at the defect, in eV over the valence edge of Si where that layer comes nearest, in a gap of 1.13 eV": [0.92, 1.13], "place": "0.9 Å into the Si from interface 1", "new_bonds_angstrom": {"Si95–H290": 1.6}, "atoms_with_a_hole": [{"atom": "Si85", "which": "2.7 Å from the defect's centre", "place": "1.8 Å into the Si from interface 1", "bonds_angstrom": {"Si94": 2.343, "Si80": 2.346, "Si77": 2.359, "Si95": 2.382}, "iao_charge": -0.17, "Si 2p shift, eV": {"HSE06": -0.88, "r²SCAN": -0.86, "PBEsol": -0.75}, "parts_of_PBEsol's_shift_eV": {"initial_state": -0.85, "final_state": 0.1}, "change_eV": {"HSE06": -0.82, "r²SCAN": -0.78, "PBEsol": -0.68}, "parts_of_PBEsol's_change_eV": {"initial_state": -0.67, "final_state": -0.01}, "size_check_eV": -0.01}, {"atom": "Si95", "which": "bonded to the added H", "place": "0.5 Å into the Si from interface 1", "bonds_angstrom": {"H290": 1.597, "O106": 1.672, "O99": 1.753, "Si84": 2.324, "Si85": 2.382}, "iao_charge": 0.91, "Si 2p shift, eV": {"HSE06": 0.61, "r²SCAN": 0.68, "PBEsol": 0.59}, "parts_of_PBEsol's_shift_eV": {"initial_state": 0.04, "final_state": 0.55}, "change_eV": {"HSE06": -1.19, "r²SCAN": -1.15, "PBEsol": -1.03}, "parts_of_PBEsol's_change_eV": {"initial_state": -0.9, "final_state": -0.13}, "size_check_eV": -0.03}, {"atom": "O99", "which": "3.3 Å from the defect's centre", "place": "0.1 Å into the Si from interface 1", "bonds_angstrom": {"Si96": 1.6, "Si95": 1.753}, "bond_angles_degrees": [160], "iao_charge": -0.93, "O 1s shift, eV": {"HSE06": -2.44, "r²SCAN": -2.38, "PBEsol": -2.22}, "parts_of_PBEsol's_shift_eV": {"initial_state": -1.0, "final_state": -1.22}, "change_eV": {"HSE06": -1.45, "r²SCAN": -1.4, "PBEsol": -1.26}, "parts_of_PBEsol's_change_eV": {"initial_state": -1.02, "final_state": -0.24}, "size_check_eV": -0.04}], "near_atoms_angstrom": {"H290": [0.0, 0.0, 0.0], "Si95": [1.04, 1.14, 0.41], "O106": [0.53, 1.11, 2.0], "O101": [-1.57, -1.09, 1.63], "Si85": [2.5, -0.25, -0.87], "Si90": [-1.91, -1.84, 0.23], "Si84": [-0.33, 2.56, -0.82], "Si77": [1.14, -1.66, -2.18], "Si76": [-1.62, 1.15, -2.24], "Si82": [-0.27, -3.06, -0.91], "Si81": [-3.03, -0.33, -1.13], "O99": [2.35, 2.24, 0.81], "Si160": [0.69, 0.26, 3.32], "Si66": [-0.25, -0.28, -3.54], "O220": [1.84, -0.86, 3.12], "Si119": [-2.02, -1.03, 3.16], "O236": [-0.79, -0.21, 3.86]}, "PBEsol's initial-state changes of the near atoms' lines, with no hole, eV": {"Si95 2p": -0.9, "O106 1s": -0.9, "O101 1s": -0.39, "Si85 2p": -0.67, "Si90 2p": -0.29, "Si84 2p": -0.59, "Si77 2p": -0.39, "Si76 2p": -0.41, "Si82 2p": -0.27, "Si81 2p": -0.27, "O99 1s": -1.02, "Si160 2p": -0.5, "Si66 2p": -0.25, "O220 1s": -0.28, "Si119 2p": -0.29, "O236 1s": -0.35}}], "agreement_of_the_functionals_on_the_changes": {"margin": 0.1, "all methods": {"on_each_atom's_sign": {"agree": 4, "disagree": 0}, "on_each_pair's_order": {"agree": 6, "disagree": 0}}, "r²SCAN against HSE06": {"on_each_atom's_sign": {"agree": 4, "disagree": 0}, "on_each_pair's_order": {"agree": 6, "disagree": 0}, "mean_difference": 0.0225, "mean_absolute_difference_as_percent_of_the_mean_size": 3.9, "mean_absolute_difference_in_changes_between_atoms_as_percent_of_their_mean_size": 3.6}, "PBEsol against HSE06": {"on_each_atom's_sign": {"agree": 3, "disagree": 0}, "on_each_pair's_order": {"agree": 3, "disagree": 0}, "mean_difference": 0.163, "mean_absolute_difference_as_percent_of_the_mean_size": 14.2, "mean_absolute_difference_in_changes_between_atoms_as_percent_of_their_mean_size": 7.9}}, "median minutes for one hole on 32 CPUs, with each functional starting from the last one's orbitals": {"PBEsol": 8.8, "r²SCAN": 9.7, "HSE06": 67.1}, "run_times": ["single points of the ground state in VASP, in PBEsol, then r²SCAN, then HSE06, 3 runs (289 to 290 atoms): 4,242 to 5,900 s each on 32 vCPUs (AMD EPYC).", "single points with a core hole in VASP, in PBEsol, then r²SCAN, then HSE06, 25 runs (289 to 290 atoms): 3,017 to 33,983 s each on 32 vCPUs (AMD EPYC, Intel Xeon).", "single points with a core hole and no empty bands in VASP, from PBEsol's ground state, in PBEsol, 2 runs (289 atoms): 445 to 463 s each on 32 vCPUs (AMD EPYC).", "single points with a core hole and no empty bands in VASP, from PBEsol's ground state, in PBEsol, then r²SCAN, 2 runs (289 to 290 atoms): 1,082 to 2,252 s each on 32 vCPUs (AMD EPYC)."]}